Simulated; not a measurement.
{"formula": "BaY2Si2O7F2", "space_group": "P-1", "property": "Seebeck coefficient against doping and temperature", "of": {"carriers": "holes"}, "method": {"name": "Boltzmann equation at a constant relaxation time, on HSE06's bands with spin–orbit coupling, as our own script fitted them to its levels and r²SCAN's", "program": "The DFT code and BoltzTraP2 26.3.1", "known_error": "In our only tests with gaps over 1 eV in r²SCAN, on three oxides and TiCoSb, whose gaps reach 2.2 eV, it fell short of all 14 measured coefficients, typically by a third. Our checks add no k-points between the lines that a note describes, so a value can occasionally be off by several times what they show, above all where many bands cross near an edge, as in a supercell."}, "notes": ["Each mass is that of one parabolic band with as many holes and the same conductivity or Seebeck coefficient.", "While one sign of carrier conducts, the coefficient depends on how the relaxation time changes with energy, and not on its length. The second set of values has scattering in proportion to the density of states, which in doped crystals missed measurements by more, nearly always falling short, and sometimes had the wrong sign.", "The highest power factor is sought among the dopings of 10¹⁷ to 10²¹ per cm³ that give the coefficient the carriers' own sign, and leave the Fermi level within 0.5 eV of the gap.", "Doping only moves the Fermi level in the static crystal's bands, which is crude at 10²¹ per cm³. Phonon drag and polarons are left out, and whether the crystal can be so doped or so heated isn't calculated.", "The remaining notes are on the crystal's structure and ground state.", "The gap in r²SCAN is typically 20 to 30% too narrow, by our tests."], "caution": "Some of these results are doubtful; see the notes after them.", "structure": {"cell": {"a": 5.168, "b": 6.842, "c": 11.744, "alpha": 92.96, "beta": 102.14, "gamma": 111.48}, "sites": [["Ba", "2i", 0.094, 0.3803, 0.2497], ["Y", "2i", 0.1729, 0.2017, 0.624], ["Y", "2i", 0.3166, 0.1948, 0.9559], ["Si", "2i", 0.2722, 0.9321, 0.218], ["Si", "2i", 0.372, 0.7516, 0.5656], ["O", "2i", 0.0215, 0.2737, 0.7909], ["O", "2i", 0.1272, 0.8534, 0.5558], ["O", "2i", 0.1722, 0.0587, 0.1168], ["O", "2i", 0.2942, 0.554, 0.6399], ["O", "2i", 0.3171, 0.0689, 0.3476], ["O", "2i", 0.4253, 0.7027, 0.4395], ["O", "2i", 0.448, 0.1183, 0.7846], ["F", "2i", 0.2862, 0.8261, 0.9457], ["F", "2i", 0.346, 0.4817, 0.0705]], "relaxed_in": "r²SCAN", "starting_structure": "a measured one from the Crystallography Open Database"}, "values": {"net_doping_per_cm3": [1e+18, 1e+19, 1e+20, 1e+21], "seebeck_coefficient_microvolt_per_K": {"300 K": [698, 500, 301, 104], "600 K": [735, 536, 337, 131], "900 K": [756, 557, 358, 154]}, "seebeck_coefficient_with_scattering_by_density_of_states_microvolt_per_K": {"300 K": [681, 482, 284, 87], "600 K": [727, 529, 330, 128], "900 K": [755, 557, 358, 158]}, "seebeck_coefficient_by_axis_microvolt_per_K": {"best conducting": {"300 K": [692, 493, 295, 110], "600 K": [740, 542, 343, 141], "900 K": [763, 564, 365, 163]}, "second": {"300 K": [709, 510, 311, 95], "600 K": [726, 528, 328, 113], "900 K": [743, 544, 345, 136]}, "third": {"300 K": [null, null, null, null], "600 K": [null, null, null, null], "900 K": [null, null, null, null]}}, "conductivity_over_relaxation_time_1e18_per_ohm_m_s": {"300 K": [0.003, 0.03, 0.29, 2.5], "600 K": [0.0021, 0.021, 0.2, 1.7], "900 K": [0.0016, 0.016, 0.15, 1.3]}, "conductivity_over_relaxation_time_by_axis_1e18_per_ohm_m_s": {"best conducting": {"300 K": [0.0055, 0.055, 0.54, 4.5], "600 K": [0.0038, 0.038, 0.37, 3.3], "900 K": [0.0029, 0.029, 0.29, 2.6]}, "second": {"300 K": [0.0035, 0.035, 0.34, 2.9], "600 K": [0.0024, 0.024, 0.24, 1.9], "900 K": [0.0017, 0.017, 0.17, 1.4]}, "third": {"300 K": [null, null, null, null], "600 K": [null, null, null, null], "900 K": [null, null, null, null]}}, "fermi_level_below_the_valence_band_top_eV": {"300 K": [-0.16, -0.1, -0.04, 0.04], "600 K": [-0.37, -0.25, -0.13, 0.01], "900 K": [-0.58, -0.4, -0.22, -0.02]}, "conductivity_mass_in_electron_masses": {"300 K": [9.4, 9.4, 9.6, 11], "600 K": [14, 14, 14, 16], "900 K": [18, 18, 18, 21]}, "seebeck_mass_in_electron_masses": {"300 K": [4.9, 4.9, 4.8, 3.8], "600 K": [3.2, 3.2, 3.2, 2.5], "900 K": [2.5, 2.5, 2.5, 2.1]}, "highest_power_factor_over_relaxation_time_1e10_W_per_m_K2_s": {"300 K": 3.7, "600 K": 3.6, "900 K": 3.4}, "doping_at_that_power_factor_per_cm3": {"300 K": 4e+20, "600 K": 5e+20, "900 K": 6e+20}, "seebeck_coefficient_at_that_power_factor_microvolt_per_K": {"300 K": 186, "600 K": 198, "900 K": 199}, "gap_of_these_bands_eV": 6.93}, "ground_state": {"method": "r²SCAN", "program": "dft", "energy_above_hull_meV_per_atom": 0, "magnetic_order": "none"}, "notes_on_the_results": {"notes": ["The holes are so heavy that they may hop rather than move in bands, which the calculation assumes.", "The bands are r²SCAN's, corrected by a fit to HSE06's own levels at 40 k-points. Near the edges the fit misses a point that is left out of it by about 2 meV, on average.", "The bands have a gap of 6.93 eV, against a gap of 5.86 eV in r²SCAN with spin–orbit coupling.", "Within 0.3 eV of their top, the valence bands have maxima at the zone-boundary point k = (0, 0, 0.5) (one valley) and at the zone-boundary point k = (0, 0.5, −0.5) (one valley, 0.29 eV lower). Here k is in the reciprocal axes of the conventional cell. Valleys with a barrier of under 15 meV between them count as one. Where two bands cross, the interpolation can make the crossing look like a valley.", "The sums count the calculated bands' states within 1.2 eV of the band edges, with BoltzTraP2's limit on the Fermi function's argument (fd._FD_XMAX) set to 60. For the second set, our script finds the mean squared velocity at each energy in bins of 0.005 meV, on up to eight randomly shifted k-meshes.", "BoltzTraP2 interpolated the bands from 386 k-points that symmetry leaves distinct, and misses further points near the edges by about 1 meV. The crystal's lattice planes lie up to 11.4 Å apart, so each k-point near a band edge was put on a line of 12 across the zone, at right angles to those planes. As a check, the sums were repeated with lines of half as many, and with a Fourier series that is smoother from one line to the next, each time with other random shifts. That changes the given tables of Seebeck coefficients and conductivities by 3% or less, with a coefficient's size taken as at least 86 μV/K and at most 500. The values along an axis are null wherever it conducts under 2% as well as the best, since the fit's errors of a few meV can exceed the bands' own dispersion along it.", "The values without an axis are for grains of all orientations side by side. In so low a symmetry the axes are the conductivity's principal ones, which are found anew at each doping and temperature. It can conduct under 5% as well along the third as it does at best, so the coefficient there is of little use."]}, "run_times": {"this_property": ["r²SCAN+SOC single point with band energies, 4 runs (28 atoms, 30 k-points): from 18 s (bands at 7 k-points) to 69 s (bands at 75 k-points) on 16 vCPUs (AMD EPYC), summing to 2.8 min.", "Gaussian-process model of a hybrid's correction to the bands, 3 runs: 2 s each on 4 vCPUs (AMD EPYC), summing to 6 s.", "HSE06+SOC single point with band energies, 5 runs (28 atoms, 16 k-points, bands at 6 k-points, light settings): 93 s to 1.9 min each on 32 vCPUs (AMD EPYC), summing to 8.5 min.", "r²SCAN+SOC single point with band energies, 4 runs (28 atoms, 30 k-points): from 2.1 min to 6.6 min (both of those: bands at 72 k-points) on 16 vCPUs (Intel Xeon), summing to 15 min.", "BoltzTraP2, band interpolation and Boltzmann transport, 3 runs (28 atoms, 17 bands): from 28 s to 29 s (both of those: 386 irreducible k-points) on 4 vCPUs (AMD EPYC), summing to 85 s.", "BoltzTraP2, band interpolation and search for valleys (28 atoms, 17 bands, 103 irreducible k-points): 4 s on 4 vCPUs (AMD EPYC).", "Together these used 9.3 vCPU-hours."]}}